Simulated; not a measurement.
{"formula": "PdRhF6", "space_group": "R-3", "property": "altermagnetism and spin splitting", "method": {"name": "r²SCAN", "program": "dft", "known_error": "Its classing of a given order agreed with a second analysis for all 137 antiferromagnets in our tests, so it is as sure as the calculated order and structure."}, "notes": ["The remaining notes are on the crystal's structure and ground state.", "r²SCAN can choose the wrong magnetic order, or give one to a crystal that really has none."], "caution": "The crystal's structure or ground state is in some doubt; see the notes after the results.", "structure": {"cell": {"a": 4.931, "c": 13.945}, "sites": [["Pd", "3a", 0, 0, 0], ["Rh", "3b", 0, 0, 0.5], ["F", "18f", 0.0118, 0.341, 0.2477]], "relaxed_in": "r²SCAN", "starting_structure": "a calculated one from the Open Quantum Materials Database"}, "values": {"is_altermagnet": false, "largest_spin_moment_within_a_sphere_μB": 0.73}, "ground_state": {"method": "r²SCAN", "program": "dft", "energy_above_hull_meV_per_atom": 14, "magnetic_order": "antiferromagnetic"}, "notes_on_the_results": {"notes": ["In the calculated order, spins are opposed in 2/3 of the Pd–Pd pairs at 4.93 Å and in 2/3 at 5.45 Å. The real crystal's pattern can be another.", "It isn't an altermagnet, since a translation takes one spin's atoms to the other's, which makes the two spins' bands the same at every k-point. None of the orders that were searched is one.", "The remaining notes are on the crystal's structure and ground state.", "In its magnetic order, a distortion strains the crystal by up to 2.8% and shifts atoms by up to 0.05 Å, which is averaged out in the structure that is given.", "Without a U, the gap in r²SCAN of a compound with moments on an open d shell can be several times too narrow."]}}